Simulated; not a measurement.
{"material": "amorphous Ga₀.₈Hf₀.₂O₁.₃₇N₀.₁₅ on Si", "family": "amorphous insulators on silicon, germanium and other cubic channels", "design": {"channel": "Si", "host": "Ga", "guest": "Hf", "share": 0.2, "nitrogen": 0.1}, "what": "one periodic stack of amorphous Ga₀.₈Hf₀.₂O₁.₃₇N₀.₁₅ and Si(001), with two interfaces", "formula": "Ga44Hf11N10O89Si88", "method": "A stack is periodic, with two abrupt interfaces on Si(001), and has no native oxide, interlayer, hydrogen or fixed charge. The insulator has just enough extra anions to take the electrons of the faces' cut bonds. The insulator was melted and quenched between the faces by the learned potential PET-MAD, with every mass set to 25 u, under restraints that keep the channel whole, its back bonds free of anions, the anions apart and the film unpolarised. Then r²SCAN relaxed it for up to about eight steps at one k-point, with the channel's inner planes held, and lined up the two sides by the potentials at their atoms. The insulator's edges are medians over 6 cells of the glass alone, which PET-MAD quenched and r²SCAN relaxed. They are from PBE0 with 1/ε∞ of exact exchange, in one snapshot of PET-MAD's zero-point and 300 K vibrations. The channel's edges are HSE06's at r²SCAN's lattice, with the valence edge raised as spin–orbit coupling raises r²SCAN's. The code is our DFT code, but for the channel's lattice and spin–orbit shift and the glass's ε∞, which are VASP's.", "check_against_measurements": {"summary": "This method failed its check, against internal photoemission from one group on 12 channels and photoemission from seven groups on silicon. Between channels, a change in the insulator's conduction edge over the channel's valence edge was 0.68 eV off (root mean square), where 0.5 was allowed and predicting no change gives 0.70. A change of insulator was 0.69 eV off for electrons, against 0.64, and 0.87 for holes, against 0.92. Without silica, both were about twice as far off as predicting no change. Against internal photoemission, the conduction edges of insulators other than silica lay 0.5 eV too low on silicon, on average, and 0.5 eV too high on germanium. Barriers for holes were 0.7 eV too high on average, and Al₂O₃'s and HfO₂'s on silicon 0.9 to 2.3 eV too high. Nine of the alloy channels weren't compared, SiGe among them. The channel's gap, which the barrier for electrons subtracts, is unchecked, as are the density, the permittivity and the bonds.", "properties": {}}, "caveats": ["The potential feels no long-range field, and it sets where the ions near the interface end up, and so the interface's dipole. Melting eight pairs again in r²SCAN moved their mean barriers by up to 0.7 eV, and the standard errors leave that out.", "A stack has a gap if r²SCAN gives it over 0.3 eV at its one k-point. The others are averaged in, and the mean is unsound if they are the majority.", "By our own rule, a cell is partly crystallised if its cations' strongest Bragg peak is over half a perfect crystal's. Glassy ones have 0.15 to 0.4 of it, and some lie between.", "The hybrid's gaps of these glasses can miss those of real films by about 2 eV either way. Silica's is 9.9 eV against a measured 8.9 (Afanas'ev and Stesmans, 2000)."], "this_stack": {"electron_barrier_ev": -0.377, "hole_barrier_ev": 3.767, "r2scan_gap_at_one_k_point_ev": 0.472}, "mean_of_all_stacks": {"electron_barrier_ev": null, "hole_barrier_ev": null, "percent_with_a_gap": 20.0}, "partly_crystallised": false, "strongest_bragg_peak_of_the_cations": 0.272, "mean_atom_of_the_channel_faces": {"bonds_to_insulator_anions": 2.0, "bonds_to_insulator_cations": 0.0, "bonds_along_the_face": 0.0, "share_with_under_four_bonds": 0.0}, "largest_force_left_ev_angstrom": 0.106, "quench_ps": 15.0, "structure_from_learned_potential": {"lattice_angstrom": [[10.88, 0.0, 0.0], [0.0, 10.88, 0.0], [0.0, 0.0, 32.471]], "sites_fractional": [["Si", 0.0097, 0.0239, 0.4255], ["Si", 0.2135, 0.2369, 0.4182], ["Si", 0.9718, 0.486, 0.4215], ["Si", 0.2759, 0.7658, 0.4191], ["Si", 0.4714, 0.982, 0.4187], ["Si", 0.7669, 0.2736, 0.4258], ["Si", 0.527, 0.5323, 0.4196], ["Si", 0.724, 0.7408, 0.4105], ["Si", 0.113, 0.3789, 0.3769], ["Si", 0.3636, 0.1276, 0.3789], ["Si", 0.1199, 0.8754, 0.3826], ["Si", 0.3783, 0.6262, 0.3761], ["Si", 0.6247, 0.3754, 0.3807], ["Si", 0.8672, 0.1257, 0.3817], ["Si", 0.6104, 0.8805, 0.3733], ["Si", 0.8707, 0.6236, 0.3759], ["Si", 0.9927, 0.2473, 0.336], ["Si", 0.2444, 0.9977, 0.3366], ["Si", 0.0009, 0.7511, 0.337], ["Si", 0.2481, 0.4992, 0.3362], ["Si", 0.4979, 0.2498, 0.3378], ["Si", 0.7487, 0.0021, 0.3362], ["Si", 0.4964, 0.7485, 0.3326], ["Si", 0.7478, 0.4949, 0.3352], ["Si", 0.125, 0.125, 0.2932], ["Si", 0.375, 0.375, 0.2932], ["Si", 0.125, 0.625, 0.2932], ["Si", 0.375, 0.875, 0.2932], ["Si", 0.625, 0.125, 0.2932], ["Si", 0.875, 0.375, 0.2932], ["Si", 0.625, 0.625, 0.2932], ["Si", 0.875, 0.875, 0.2932], ["Si", 0.0, 0.0, 0.2513], ["Si", 0.25, 0.25, 0.2513], ["Si", 0.0, 0.5, 0.2513], ["Si", 0.25, 0.75, 0.2513], ["Si", 0.5, 0.0, 0.2513], ["Si", 0.75, 0.25, 0.2513], ["Si", 0.5, 0.5, 0.2513], ["Si", 0.75, 0.75, 0.2513], ["Si", 0.125, 0.375, 0.2094], ["Si", 0.375, 0.125, 0.2094], ["Si", 0.125, 0.875, 0.2094], ["Si", 0.375, 0.625, 0.2094], ["Si", 0.625, 0.375, 0.2094], ["Si", 0.875, 0.125, 0.2094], ["Si", 0.625, 0.875, 0.2094], ["Si", 0.875, 0.625, 0.2094], ["Si", 0.0, 0.25, 0.1675], ["Si", 0.25, 0.0, 0.1675], ["Si", 0.0, 0.75, 0.1675], ["Si", 0.25, 0.5, 0.1675], ["Si", 0.5, 0.25, 0.1675], ["Si", 0.75, 0.0, 0.1675], ["Si", 0.5, 0.75, 0.1675], ["Si", 0.75, 0.5, 0.1675], ["Si", 0.125, 0.125, 0.1256], ["Si", 0.375, 0.375, 0.1256], ["Si", 0.125, 0.625, 0.1256], ["Si", 0.375, 0.875, 0.1256], ["Si", 0.625, 0.125, 0.1256], ["Si", 0.875, 0.375, 0.1256], ["Si", 0.625, 0.625, 0.1256], ["Si", 0.875, 0.875, 0.1256], ["Si", 0.9968, 0.9992, 0.0853], ["Si", 0.2515, 0.2531, 0.0816], ["Si", 0.002, 0.4984, 0.0802], ["Si", 0.2555, 0.7456, 0.0854], ["Si", 0.5012, 0.0005, 0.0816], ["Si", 0.7496, 0.2534, 0.0849], ["Si", 0.5021, 0.496, 0.0836], ["Si", 0.7567, 0.7516, 0.0808], ["Si", 0.1281, 0.3734, 0.036], ["Si", 0.3829, 0.1346, 0.039], ["Si", 0.1281, 0.8733, 0.0475], ["Si", 0.3799, 0.6234, 0.0427], ["Si", 0.6308, 0.3752, 0.041], ["Si", 0.8792, 0.1333, 0.045], ["Si", 0.6332, 0.8807, 0.0383], ["Si", 0.8876, 0.6313, 0.0358], ["Si", 0.0166, 0.2216, 0.9963], ["Si", 0.2322, 0.0147, 0.0071], ["Si", 0.0505, 0.737, 0.9963], ["Si", 0.2464, 0.5174, 0.9971], ["Si", 0.5342, 0.2356, 0.9945], ["Si", 0.745, 0.0343, 0.9997], ["Si", 0.5247, 0.7285, 0.0013], ["Si", 0.7355, 0.5202, 0.9993], ["O", 0.9985, 0.0456, 0.9001], ["Ga", 0.6956, 0.7762, 0.8573], ["Hf", 0.3282, 0.0446, 0.7476], ["N", 0.7449, 0.0501, 0.778], ["O", 0.2868, 0.4413, 0.8728], ["O", 0.4785, 0.4849, 0.4633], ["Ga", 0.8645, 0.1499, 0.9169], ["Ga", 0.7917, 0.2963, 0.8308], ["O", 0.4148, 0.4511, 0.7941], ["O", 0.2701, 0.6106, 0.7432], ["O", 0.4181, 0.5075, 0.6027], ["O", 0.9926, 0.3753, 0.6226], ["O", 0.9382, 0.2517, 0.9541], ["Hf", 0.6781, 0.892, 0.7462], ["O", 0.1615, 0.3632, 0.7846], ["Ga", 0.7351, 0.5331, 0.5785], ["Ga", 0.0403, 0.0789, 0.5207], ["Hf", 0.3092, 0.1789, 0.6411], ["Ga", 0.1942, 0.582, 0.875], ["O", 0.5364, 0.8083, 0.8753], ["O", 0.9965, 0.1358, 0.6261], ["O", 0.769, 0.47, 0.9537], ["O", 0.7703, 0.9296, 0.6909], ["O", 0.8686, 0.6095, 0.6039], ["Ga", 0.3908, 0.9207, 0.5881], ["Ga", 0.5839, 0.181, 0.8656], ["O", 0.0547, 0.824, 0.7589], ["Hf", 0.9621, 0.7691, 0.8913], ["Ga", 0.5636, 0.1741, 0.6805], ["O", 0.8013, 0.7494, 0.7567], ["O", 0.8277, 0.4146, 0.8658], ["O", 0.4386, 0.2508, 0.5143], ["O", 0.185, 0.2569, 0.6735], ["O", 0.4049, 0.1027, 0.6922], ["Ga", 0.1729, 0.5793, 0.4934], ["O", 0.5322, 0.532, 0.9032], ["O", 0.4491, 0.278, 0.8724], ["Ga", 0.5727, 0.1271, 0.7816], ["O", 0.9571, 0.9944, 0.4745], ["Hf", 0.727, 0.5268, 0.8975], ["O", 0.1607, 0.548, 0.6096], ["Ga", 0.6721, 0.8164, 0.5626], ["Ga", 0.3754, 0.3826, 0.4885], ["O", 0.8619, 0.6658, 0.6824], ["O", 0.0819, 0.8396, 0.8493], ["Hf", 0.9934, 0.5541, 0.6457], ["O", 0.7881, 0.8577, 0.6065], ["N", 0.9753, 0.2341, 0.533], ["Ga", 0.9563, 0.708, 0.7302], ["O", 0.8719, 0.3804, 0.4345], ["O", 0.1116, 0.1333, 0.4329], ["O", 0.533, 0.0448, 0.4584], ["Ga", 0.7945, 0.1797, 0.7437], ["O", 0.5957, 0.7862, 0.7019], ["O", 0.2562, 0.0048, 0.6198], ["Ga", 0.4141, 0.4022, 0.9167], ["Ga", 0.5281, 0.4333, 0.6403], ["N", 0.4917, 0.2595, 0.6346], ["O", 0.3096, 0.4677, 0.9559], ["Ga", 0.1452, 0.5257, 0.7722], ["Hf", 0.7285, 0.7647, 0.6576], ["O", 0.2614, 0.9674, 0.8944], ["Ga", 0.8591, 0.0532, 0.6619], ["O", 0.1473, 0.6269, 0.9844], ["O", 0.2554, 0.3261, 0.4549], ["Ga", 0.4812, 0.8866, 0.8251], ["Ga", 0.6938, 0.6412, 0.7825], ["O", 0.9829, 0.5682, 0.7651], ["N", 0.4457, 0.0508, 0.5576], ["O", 0.2502, 0.8934, 0.7154], ["O", 0.8177, 0.4689, 0.5312], ["O", 0.6166, 0.651, 0.5647], ["O", 0.8338, 0.0116, 0.9574], ["O", 0.0142, 0.5422, 0.4683], ["O", 0.7997, 0.8264, 0.4415], ["O", 0.4998, 0.974, 0.7588], ["Ga", 0.2715, 0.4388, 0.5827], ["O", 0.3733, 0.6899, 0.6666], ["Ga", 0.4738, 0.6742, 0.605], ["O", 0.0355, 0.6095, 0.8877], ["O", 0.0622, 0.7879, 0.6116], ["N", 0.7619, 0.1566, 0.8693], ["O", 0.2926, 0.7002, 0.902], ["N", 0.0499, 0.8192, 0.9479], ["Ga", 0.9296, 0.8151, 0.5757], ["O", 0.7318, 0.2323, 0.4733], ["O", 0.9066, 0.1717, 0.7019], ["O", 0.7062, 0.1297, 0.6446], ["Ga", 0.2427, 0.7249, 0.6992], ["N", 0.2332, 0.2678, 0.5849], ["O", 0.6304, 0.6385, 0.4309], ["O", 0.6275, 0.8168, 0.8022], ["O", 0.2972, 0.9167, 0.9767], ["O", 0.3298, 0.759, 0.5788], ["O", 0.6283, 0.2839, 0.8114], ["O", 0.729, 0.4808, 0.7586], ["Hf", 0.5596, 0.3985, 0.7552], ["O", 0.5289, 0.0486, 0.8351], ["Ga", 0.5065, 0.638, 0.6974], ["O", 0.4984, 0.2945, 0.951], ["O", 0.8939, 0.2927, 0.7794], ["Hf", 0.1405, 0.0239, 0.8555], ["Ga", 0.0872, 0.9559, 0.7231], ["Ga", 0.8231, 0.8862, 0.4919], ["Ga", 0.8893, 0.4393, 0.7462], ["Ga", 0.644, 0.2352, 0.6037], ["O", 0.6783, 0.4055, 0.6106], ["O", 0.4017, 0.2016, 0.7788], ["Ga", 0.0169, 0.2721, 0.6702], ["O", 0.6861, 0.9456, 0.5231], ["O", 0.2763, 0.4798, 0.5241], ["O", 0.7889, 0.6992, 0.9041], ["N", 0.1111, 0.0966, 0.9847], ["O", 0.5361, 0.6135, 0.7569], ["Ga", 0.8291, 0.0281, 0.829], ["O", 0.8306, 0.8783, 0.8554], ["Ga", 0.4634, 0.6894, 0.9082], ["O", 0.9854, 0.0855, 0.8167], ["O", 0.2357, 0.6895, 0.4592], ["O", 0.9592, 0.4233, 0.6956], ["O", 0.1877, 0.1938, 0.8353], ["Ga", 0.821, 0.2912, 0.5206], ["Ga", 0.0476, 0.2623, 0.5837], ["O", 0.6008, 0.6194, 0.6462], ["O", 0.3743, 0.8733, 0.4323], ["Ga", 0.2422, 0.8424, 0.9308], ["O", 0.5394, 0.8398, 0.6045], ["O", 0.2432, 0.9675, 0.802], ["O", 0.6393, 0.1301, 0.9826], ["O", 0.0834, 0.6489, 0.5355], ["O", 0.5067, 0.4569, 0.6981], ["O", 0.1393, 0.1091, 0.7442], ["Ga", 0.3122, 0.1587, 0.5434], ["O", 0.01, 0.9511, 0.6728], ["O", 0.3657, 0.7725, 0.8082], ["Ga", 0.9192, 0.6026, 0.5162], ["O", 0.6299, 0.6248, 0.9916], ["Ga", 0.0139, 0.9879, 0.9547], ["O", 0.0881, 0.6654, 0.6895], ["Ga", 0.0742, 0.2075, 0.7878], ["Ga", 0.3852, 0.6192, 0.7866], ["Hf", 0.3229, 0.3148, 0.8258], ["O", 0.1949, 0.6226, 0.8173], ["Ga", 0.1827, 0.8018, 0.8036], ["O", 0.0095, 0.9665, 0.5652], ["Ga", 0.0847, 0.9748, 0.6192], ["Hf", 0.5704, 0.1051, 0.515], ["N", 0.6287, 0.2307, 0.7304], ["O", 0.6897, 0.2123, 0.5506], ["Ga", 0.1745, 0.6968, 0.5825], ["N", 0.8465, 0.7552, 0.529], ["O", 0.4722, 0.7655, 0.9569], ["O", 0.203, 0.071, 0.5146], ["O", 0.6939, 0.6122, 0.8375]]}, "structure_after_r2scan": {"lattice_angstrom": [[10.88, 0.0, 0.0], [0.0, 10.88, 0.0], [0.0, 0.0, 32.471]], "sites_fractional": [["Si", 0.0126, 0.024, 0.4237], ["Si", 0.2139, 0.2364, 0.4181], ["Si", 0.9717, 0.4834, 0.4196], ["Si", 0.2783, 0.7672, 0.4195], ["Si", 0.4726, 0.981, 0.4176], ["Si", 0.7685, 0.2735, 0.4243], ["Si", 0.5293, 0.5331, 0.4192], ["Si", 0.726, 0.738, 0.4093], ["Si", 0.1152, 0.3785, 0.3767], ["Si", 0.3644, 0.1276, 0.3791], ["Si", 0.1218, 0.8744, 0.3828], ["Si", 0.3788, 0.6266, 0.3768], ["Si", 0.6244, 0.3755, 0.3807], ["Si", 0.8679, 0.1251, 0.3812], ["Si", 0.612, 0.8798, 0.3733], ["Si", 0.8717, 0.6223, 0.3749], ["Si", 0.9934, 0.2475, 0.3356], ["Si", 0.245, 0.9978, 0.3365], ["Si", 0.0021, 0.7513, 0.3365], ["Si", 0.2494, 0.5002, 0.336], ["Si", 0.4979, 0.2495, 0.3374], ["Si", 0.7489, 0.0016, 0.3357], ["Si", 0.4966, 0.7483, 0.3326], ["Si", 0.7477, 0.4939, 0.3347], ["Si", 0.125, 0.125, 0.2932], ["Si", 0.375, 0.375, 0.2932], ["Si", 0.125, 0.625, 0.2932], ["Si", 0.375, 0.875, 0.2932], ["Si", 0.625, 0.125, 0.2932], ["Si", 0.875, 0.375, 0.2932], ["Si", 0.625, 0.625, 0.2932], ["Si", 0.875, 0.875, 0.2932], ["Si", 0.0, 0.0, 0.2513], ["Si", 0.25, 0.25, 0.2513], ["Si", 0.0, 0.5, 0.2513], ["Si", 0.25, 0.75, 0.2513], ["Si", 0.5, 0.0, 0.2513], ["Si", 0.75, 0.25, 0.2513], ["Si", 0.5, 0.5, 0.2513], ["Si", 0.75, 0.75, 0.2513], ["Si", 0.125, 0.375, 0.2094], ["Si", 0.375, 0.125, 0.2094], ["Si", 0.125, 0.875, 0.2094], ["Si", 0.375, 0.625, 0.2094], ["Si", 0.625, 0.375, 0.2094], ["Si", 0.875, 0.125, 0.2094], ["Si", 0.625, 0.875, 0.2094], ["Si", 0.875, 0.625, 0.2094], ["Si", 0.0, 0.25, 0.1675], ["Si", 0.25, 0.0, 0.1675], ["Si", 0.0, 0.75, 0.1675], ["Si", 0.25, 0.5, 0.1675], ["Si", 0.5, 0.25, 0.1675], ["Si", 0.75, 0.0, 0.1675], ["Si", 0.5, 0.75, 0.1675], ["Si", 0.75, 0.5, 0.1675], ["Si", 0.125, 0.125, 0.1256], ["Si", 0.375, 0.375, 0.1256], ["Si", 0.125, 0.625, 0.1256], ["Si", 0.375, 0.875, 0.1256], ["Si", 0.625, 0.125, 0.1256], ["Si", 0.875, 0.375, 0.1256], ["Si", 0.625, 0.625, 0.1256], ["Si", 0.875, 0.875, 0.1256], ["Si", 0.997, 0.9986, 0.0855], ["Si", 0.2521, 0.2523, 0.0817], ["Si", 0.0033, 0.4972, 0.0802], ["Si", 0.2556, 0.7444, 0.0855], ["Si", 0.5023, 0.9996, 0.0817], ["Si", 0.7505, 0.252, 0.0848], ["Si", 0.503, 0.4953, 0.0839], ["Si", 0.7564, 0.7509, 0.0808], ["Si", 0.1285, 0.3709, 0.0354], ["Si", 0.383, 0.1324, 0.0395], ["Si", 0.1278, 0.8724, 0.0479], ["Si", 0.381, 0.6221, 0.0429], ["Si", 0.6309, 0.3742, 0.0411], ["Si", 0.8802, 0.1321, 0.0446], ["Si", 0.6327, 0.8789, 0.0377], ["Si", 0.8871, 0.6299, 0.0358], ["Si", 0.0166, 0.218, 0.9959], ["Si", 0.2325, 0.0124, 0.0079], ["Si", 0.0522, 0.7341, 0.9971], ["Si", 0.2494, 0.5151, 0.9977], ["Si", 0.534, 0.2325, 0.9961], ["Si", 0.7461, 0.0325, 0.9999], ["Si", 0.5236, 0.7263, 0.0014], ["Si", 0.7342, 0.5195, 0.9997], ["O", 0.0055, 0.0367, 0.8998], ["Ga", 0.7049, 0.7663, 0.8567], ["Hf", 0.3384, 0.033, 0.7464], ["N", 0.7542, 0.0409, 0.7762], ["O", 0.2943, 0.4297, 0.8727], ["O", 0.4823, 0.4853, 0.4634], ["Ga", 0.8696, 0.1411, 0.9161], ["Ga", 0.799, 0.2875, 0.8299], ["O", 0.4228, 0.4392, 0.7931], ["O", 0.2759, 0.599, 0.743], ["O", 0.4222, 0.4999, 0.6016], ["O", 0.9973, 0.368, 0.6217], ["O", 0.9408, 0.2466, 0.9526], ["Hf", 0.69, 0.8801, 0.7442], ["O", 0.1703, 0.351, 0.7845], ["Ga", 0.7402, 0.5249, 0.5777], ["Ga", 0.0466, 0.0764, 0.5173], ["Hf", 0.3153, 0.1692, 0.6384], ["Ga", 0.2025, 0.572, 0.8755], ["O", 0.5454, 0.7972, 0.8751], ["O", 0.0002, 0.1284, 0.6244], ["O", 0.7698, 0.4667, 0.9542], ["O", 0.7836, 0.9141, 0.689], ["O", 0.8588, 0.6048, 0.6101], ["Ga", 0.3967, 0.9132, 0.5836], ["Ga", 0.5932, 0.1694, 0.8631], ["O", 0.0656, 0.8151, 0.7582], ["Hf", 0.9705, 0.7605, 0.8912], ["Ga", 0.5686, 0.1648, 0.6791], ["O", 0.8129, 0.741, 0.7588], ["O", 0.8274, 0.4037, 0.8664], ["O", 0.4455, 0.2495, 0.5133], ["O", 0.1909, 0.244, 0.6715], ["O", 0.4091, 0.096, 0.6907], ["Ga", 0.1768, 0.5761, 0.4917], ["O", 0.536, 0.5242, 0.9032], ["O", 0.4601, 0.2664, 0.8719], ["Ga", 0.5809, 0.1145, 0.7792], ["O", 0.9598, 0.9922, 0.4732], ["Hf", 0.7298, 0.5184, 0.898], ["O", 0.1636, 0.5419, 0.609], ["Ga", 0.6797, 0.8088, 0.56], ["Ga", 0.3798, 0.3804, 0.487], ["O", 0.8703, 0.6492, 0.6858], ["O", 0.0889, 0.8311, 0.8482], ["Hf", 0.999, 0.5441, 0.6464], ["O", 0.7948, 0.8504, 0.605], ["N", 0.9806, 0.2299, 0.5314], ["Ga", 0.9656, 0.6979, 0.7318], ["O", 0.8732, 0.3792, 0.4358], ["O", 0.112, 0.1336, 0.4344], ["O", 0.5382, 0.0439, 0.4571], ["Ga", 0.8021, 0.1718, 0.7423], ["O", 0.6161, 0.7665, 0.7006], ["O", 0.2615, 0.9977, 0.6176], ["Ga", 0.4162, 0.396, 0.9178], ["Ga", 0.5341, 0.4241, 0.6381], ["N", 0.4981, 0.2506, 0.633], ["O", 0.3107, 0.4716, 0.9549], ["Ga", 0.1541, 0.5138, 0.7729], ["Hf", 0.7463, 0.744, 0.6545], ["O", 0.268, 0.9546, 0.894], ["Ga", 0.8646, 0.0425, 0.6603], ["O", 0.1517, 0.6266, 0.9856], ["O", 0.2543, 0.3221, 0.4564], ["Ga", 0.4898, 0.8734, 0.8255], ["Ga", 0.6999, 0.6324, 0.782], ["O", 0.9925, 0.5566, 0.7655], ["N", 0.4521, 0.0498, 0.5569], ["O", 0.26, 0.8823, 0.7143], ["O", 0.828, 0.4652, 0.5315], ["O", 0.6238, 0.6422, 0.5624], ["O", 0.8343, 0.0069, 0.9571], ["O", 0.0175, 0.5411, 0.4664], ["O", 0.8082, 0.818, 0.4406], ["O", 0.5119, 0.9638, 0.7544], ["Ga", 0.2748, 0.4336, 0.581], ["O", 0.3833, 0.6808, 0.6672], ["Ga", 0.4818, 0.6656, 0.6014], ["O", 0.0435, 0.6014, 0.8873], ["O", 0.0649, 0.7838, 0.6092], ["N", 0.7702, 0.146, 0.8674], ["O", 0.2979, 0.6943, 0.9005], ["N", 0.0544, 0.8127, 0.9478], ["Ga", 0.9362, 0.8173, 0.5725], ["O", 0.733, 0.2303, 0.4724], ["O", 0.9114, 0.162, 0.7001], ["O", 0.7116, 0.1197, 0.6437], ["Ga", 0.2511, 0.7128, 0.6987], ["N", 0.2377, 0.2625, 0.5834], ["O", 0.6328, 0.6384, 0.4314], ["O", 0.6345, 0.8081, 0.8009], ["O", 0.3001, 0.9178, 0.9769], ["O", 0.3326, 0.7509, 0.5779], ["O", 0.6362, 0.2735, 0.8096], ["O", 0.737, 0.4715, 0.7578], ["Hf", 0.5683, 0.3884, 0.7542], ["O", 0.5364, 0.0369, 0.8327], ["Ga", 0.5181, 0.6269, 0.6956], ["O", 0.4941, 0.2888, 0.9523], ["O", 0.8995, 0.284, 0.7787], ["Hf", 0.1477, 0.0139, 0.8563], ["Ga", 0.0981, 0.9454, 0.7214], ["Ga", 0.8266, 0.8835, 0.4899], ["Ga", 0.8975, 0.4302, 0.7457], ["Ga", 0.6502, 0.2248, 0.6021], ["O", 0.6838, 0.3955, 0.6089], ["O", 0.4099, 0.1894, 0.7782], ["Ga", 0.0231, 0.2608, 0.6685], ["O", 0.6904, 0.9418, 0.5216], ["O", 0.28, 0.4775, 0.5234], ["O", 0.7973, 0.6899, 0.9032], ["N", 0.1114, 0.093, 0.9849], ["O", 0.5438, 0.6018, 0.756], ["Ga", 0.8379, 0.0188, 0.8275], ["O", 0.8383, 0.8696, 0.8541], ["Ga", 0.4677, 0.6814, 0.9086], ["O", 0.9944, 0.0774, 0.8159], ["O", 0.2386, 0.6943, 0.4609], ["O", 0.9698, 0.4116, 0.6956], ["O", 0.1988, 0.1821, 0.8352], ["Ga", 0.8267, 0.2879, 0.5184], ["Ga", 0.0525, 0.2565, 0.582], ["O", 0.607, 0.6098, 0.6433], ["O", 0.3769, 0.8738, 0.4335], ["Ga", 0.2506, 0.8336, 0.9326], ["O", 0.5435, 0.8315, 0.5999], ["O", 0.2535, 0.9576, 0.8013], ["O", 0.6409, 0.1291, 0.9831], ["O", 0.085, 0.6415, 0.5347], ["O", 0.5195, 0.4469, 0.6965], ["O", 0.1489, 0.0982, 0.7433], ["Ga", 0.319, 0.1564, 0.5411], ["O", 0.021, 0.9453, 0.6713], ["O", 0.3752, 0.762, 0.8065], ["Ga", 0.9231, 0.6003, 0.5133], ["O", 0.6288, 0.6235, 0.9897], ["Ga", 0.016, 0.9811, 0.9554], ["O", 0.0959, 0.656, 0.6888], ["Ga", 0.0873, 0.1949, 0.7874], ["Ga", 0.3931, 0.6077, 0.7855], ["Hf", 0.3344, 0.3024, 0.8262], ["O", 0.2039, 0.6122, 0.8174], ["Ga", 0.1927, 0.793, 0.8037], ["O", 0.0155, 0.9657, 0.5632], ["Ga", 0.0911, 0.9686, 0.6172], ["Hf", 0.5779, 0.1032, 0.5127], ["N", 0.6346, 0.2194, 0.7292], ["O", 0.699, 0.206, 0.5494], ["Ga", 0.1768, 0.6896, 0.5811], ["N", 0.849, 0.7515, 0.5279], ["O", 0.4663, 0.7612, 0.9568], ["O", 0.2096, 0.0634, 0.5145], ["O", 0.6994, 0.6029, 0.8369]]}, "definitions": "The barrier for holes is the channel's valence edge less the insulator's, and that for electrons is the insulator's conduction edge less the channel's. By our own rule, the glass's valence edge passes over one filled level for every 20 anions, which in oxides usually puts it 0.2 to 0.7 eV under the highest, and with nitrogen can put it further. Its conduction edge passes over up to as many empty levels that are spread over fewer than ten atoms.", "notes_on_the_results": {"why_null": "Most of this design's stacks have no gap, so charge can cross their interfaces and pin the line-up. The mean barriers are left null, as are those of each stack with no gap."}, "run_times": ["r²SCAN and HSE06 on the channel's crystal in our DFT code (8 atoms): 26 s on 16 vCPUs (Intel Xeon).", "melt, quench and vibrations of the glass with PET-MAD, 6 runs (116 atoms): 2,248 to 2,426 s each on 4 vCPUs (AMD EPYC).", "r²SCAN relaxation of the glass in our DFT code, 6 runs (116 atoms): 146 to 1,427 s each on 16 vCPUs (AMD EPYC, Intel Xeon).", "levels of the glass in our DFT code, once with HSE06 and twice with dielectric-dependent PBE0, 6 runs (116 atoms): 472 to 779 s each on 16 vCPUs (AMD EPYC, Intel Xeon).", "melt and quench of the insulator on the channel with PET-MAD, 10 runs (242 atoms): 514 to 1,281 s each on 16 vCPUs (AMD EPYC, Intel Xeon).", "r²SCAN relaxation of the stack in our DFT code, 10 runs (242 atoms): 130 to 338 s each on 16 vCPUs (AMD EPYC, Intel Xeon)."]}